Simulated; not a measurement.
{"step": "Ir(MeCp)(chd)* → Ir(MeCp)* + chd*", "covered_by": "(MeCp)*, 3 in the cell, or 1.6 a nm²", "abbreviations": {"MeCp": "methylcyclopentadienyl, C6H7", "chd": "1,3-cyclohexadiene, C6H8"}, "face": "Ir(211)", "about": "Part of a network of reactions for the thermal atomic layer deposition of Ir on itself. The slab was cut from the crystal at rev-vdW-DF2's lattice (a = 3.859 Å), and is 8.5 Å thick, with its lowest 50% of atoms held. It has (111) terraces three atoms wide, between (100) steps. In rev-vdW-DF2's tests of this slab with Cl, CO and an adatom, a finer k-mesh than the energies' moved an energy of adsorption by up to 0.008 eV (0.4%), a wider cell (where the site was the same) by 0.009 eV (0.5%), and more held layers by 0.02 eV (1.2%), where the percentages are of those energies' mean size.", "method": "Plane-wave PAW DFT in our DFT code. rev-vdW-DF2 made the structures and vibrations, from starts that learned potentials proposed, and r²SCAN+rVV10, optB88-vdW and RPBE are single points on those structures. optB88-vdW is close kin to rev-vdW-DF2, so their agreement shows little. RPBE has no dispersion, so it binds large fragments too weakly, to the slab and to each other. A star marks what is adsorbed. Energies are electronic, with no zero-point energy unless they say so. PET-MAD ran with D3 dispersion. The slab is Ir120, with its lowest 60 atoms held, in a cell of 1.82 nm² by 30 Å, with a dipole correction. Its k-mesh is 2×2 shifted for structures and 2×2 shifted for energies, which are extrapolated from a Gaussian smearing of 0.2 eV. Each energy had a search for lower electronic states. rev-vdW-DF2's also tested for a magnet, and the other methods have spin only where it found one. In a bond or a structure the slab's atoms are marked (s) and the layer's (l), and z is from the slab's highest atom under the layer alone. Atoms count as bonded within 1.22 times the sum of their covalent radii plus 0.1 Å, and hollows of different stacking aren't told apart. Wavenumbers are with the slab held still, so by the reduced mass the stretch of a bond to one of its atoms is too low, by up to about half where that atom is much the lighter. The layer is held still too, so the stretch of a heavy atom's bond to one of its light atoms can be several times too low. The layer's copies are spectators, and whatever the equation names is added to them. Every structure has that same count, which stay whole on the slab but are arranged anew, and its energy is taken against the layer alone, as its own search arranged it, which needn't be the lowest way. What is added can squeeze the spectators into the rest of a small cell, which can cost more than on a wide face at this coverage. Only a metal atom that is added, bare or in a complex, may bond to spectators, and not if one of its ligands is their like. Any other bond to one counts as another species, and so as another step. Whether such a layer would form, or last at a process's temperature, isn't tested here. Each reactant and product is at its lowest found, in a cell of its own with the whole layer. But Ir(MeCp)(chd)* was sought by landing the free molecule, so a lower form may lie behind a barrier. A path may pass through such a form, and the values still count from the given one.", "the_layer_alone_in_rev-vdW-DF2": {"copies_by_their_bonds": {"C to 1 Ir (×5)": 2, "C to 1 Ir (×4)": 1}}, "search": "The learned potential PET-MAD began 64 scans, tried tops in 176 further arrangements of the spectators, and refined the lowest. DFT tried 2 of its lowest paths, and a lower one may exist. Moves between sites, of the spectators too, are taken to be faster than the step.", "known_errors": ["Against 15 barriers of small molecules on Ru, Rh, Ir and NiAl, derived from measurements (three are those of functionals that match molecular beams, one of them RPBE), the mean absolute error was 0.41 eV (46% of the mean size) in rev-vdW-DF2, 0.50 (55%) in r²SCAN+rVV10, 0.35 (39%) in optB88-vdW and 0.16 (18%) in RPBE. On average rev-vdW-DF2 put the 7 from the gas 0.56 eV (77%) too low, the 5 splittings on the surface 0.29 eV (31%) too low and the 3 recombinations 0.28 eV (22%) too high. In rev-vdW-DF2, 29 differences between them of over 0.2 eV (0.87 on average) were 58% off, and 86% had the right sign. So rev-vdW-DF2 missed our pass mark (0.2 eV and 25%, with differences under 50% off and 85% right in sign). RPBE met it. Trends between faces are barely tested. No measured case had a halogen, a precursor or a large ligand, or was on Mo or a silicide.", "In all 26 whole reactions that were checked against tabulated enthalpies (of metal halides, carbonyls and RuO₄), all four methods put the way from the gaseous precursor to the film too far uphill, by a mean 1.6 to 1.9 eV a molecule (47% to 57% of the mean size). Their spread doesn't show this error, and how it's shared among the steps is unknown.", "That check is of clean faces. Among spectators only two values were checked, water's binding among O on Ru and CO's barrier to burning among O on Rh (with 0.44 of a layer, against the measured 0.5), and the mean absolute error was 0.18 eV (20% of the mean size) in rev-vdW-DF2, 0.33 (37%) in r²SCAN+rVV10, 0.18 (21%) in optB88-vdW and 0.27 (30%) in RPBE. These are too few for a pass.", "A lower arrangement may exist. A fragment that is no step's reactant has seldom had such a start.", "Of 161 random states and tops on covered faces, a search twice as long from another seed found one lower by over 0.1 eV for 29 (18%), by 1.12 eV at most, and only a higher one for 25. It found one for 1 of the 2 that had none.", "In 14 random cases with no spin in the narrower cells, VASP's r²SCAN+rVV10 gave the saddles' heights over their two ends within 0.008 eV of this program's on average (1.0% of their mean size), and 0.04 eV at worst."], "outcome": "The top is a saddle that was converged on DFT's forces, with a negative curvature along its mode. DFT relaxations from its two sides gave the structures before and after it. Those could stop at 0.05 eV/Å, so either may be a shelf and no true minimum.", "top_above_the_reactants_eV": {"covered": {"rev-vdW-DF2": 1.28, "r²SCAN+rVV10": 1.31, "optB88-vdW": 1.19}, "clean": {"rev-vdW-DF2": 0.53, "r²SCAN+rVV10": 0.49, "optB88-vdW": 0.53, "RPBE": 0.52}}, "top_above_the_free_molecule_eV": {"covered": {"rev-vdW-DF2": -1.86, "r²SCAN+rVV10": -2.51, "optB88-vdW": -1.76, "RPBE": 2.14, "range": "4.65 eV, 225% of their mean size (0.75 eV without RPBE)", "signs": "differ, but only by RPBE's"}, "clean": {"rev-vdW-DF2": -4.37, "r²SCAN+rVV10": -5.09, "optB88-vdW": -4.24, "RPBE": -1.43}}, "rise_of_the_top_from_the_clean_face_eV": {"rev-vdW-DF2": 2.51, "r²SCAN+rVV10": 2.58, "optB88-vdW": 2.48, "RPBE": 3.57, "range": "1.09 eV, 39% of their mean size (0.10 eV without RPBE)", "signs": "agree"}, "entrance": "PET-MAD pressed the molecule through the layer onto the slab and lifted it off in several ways, and DFT relaxed only the highest point of the lowest one or two, with the height of its centre held and springs that keep its bonds from stretching far, which can raise it. A point whose layer then moved by over 0.8 Å is passed over, so the easiest way in may be lower. It lay 4.9 Å from the slab, and at -0.20 eV against the free molecule in rev-vdW-DF2. So no clear barrier over the gas was seen, but the potential may hide one further in.", "rates": {"about": "By transition-state theory, at kT/h over the highest in free energy of the top and the two sides, with no tunnelling, diffusion or count of equivalent paths. Where two fragments meet, a constant is per site, and is to be multiplied by both coverages. The adsorbate's atoms vibrate harmonically on a rigid slab, with imaginary modes and those under 50 cm⁻¹ raised to that, which understates the entropy of what is loosely bound. They leave out the layer's own vibrations and the entropy of its arrangements. The products apart have no energy here, so no rise to them is counted.", "°C": [200, 300, 400], "forward": {"rev-vdW-DF2_zero_point_change_to_the_top_eV": -0.06, "rev-vdW-DF2_prefactor_over_the_top_at_300_°C_per_s": "3.8e+13", "log10_rate_constant_per_s": {"rev-vdW-DF2": [0.5, 2.8, 4.5], "r²SCAN+rVV10": [0.1, 2.5, 4.2], "optB88-vdW": [1.4, 3.6, 5.1], "RPBE": [3.3, 5.1, 6.4], "range": [3.2, 2.6, 2.2], "range_without_RPBE": [1.3, 1.1, 0.9]}}, "from_the_gas": {"about": "Of an ideal gas that is trapped at every collision, and then either leaves or takes this step, on 15 sites a nm². It assumes a free way to where the path begins, which may be a ready hole in the layer, so the real chance may be orders of magnitude lower.", "collisions_per_site_and_s_at_10_Pa": [4300.0, 3900.0, 3600.0], "log10_chance_per_collision_if_the_way_in_is_free": {"rev-vdW-DF2": [0.0, 0.0, 0.0], "r²SCAN+rVV10": [0.0, 0.0, 0.0], "optB88-vdW": [0.0, 0.0, 0.0], "RPBE": [-29.5, -25.5, -22.7], "range": [29.5, 25.5, 22.7], "range_without_RPBE": [0.0, 0.0, 0.0]}}}, "in_rev-vdW-DF2": {"apart": {"Ir(MeCp)(chd)*": "Ir to 5 Ir; C to 1 Ir (×7)"}, "along_the_path": {"before": {"eV_against_the_top_on_the_structures_mesh": -1.31, "parting_Ir1–C27_Å": 2.18, "bonded": "Ir to 5 Ir; C to 1 Ir (×7)"}, "top": {"eV_against_the_top_on_the_structures_mesh": 0.0, "parting_Ir1–C27_Å": 2.95, "bonded": "Ir to 5 Ir; C to 1 Ir (×6)"}, "after": {"eV_against_the_top_on_the_structures_mesh": -0.71, "parting_Ir1–C27_Å": 3.43, "bonded": "Ir to 5 Ir; C to 1 Ir (×5); C to 2 Ir; H to 1 Ir"}}, "at_the_top": {"bonds_to_the_slab_Å": {"Ir1–Ir(s)": [2.51, 2.62, 2.65, 2.73, 2.82], "C6–Ir(s)": [2.32], "C9–Ir(s)": [2.1], "C11–Ir(s)": [2.17], "C13–Ir(s)": [2.21], "C15–Ir(s)": [2.24], "C27–Ir(s)": [2.19]}, "own_bonds_Å": {"C2–C6": 1.5, "Ir1–C7": 2.16, "C6–C7": 1.52, "C7–C9": 1.52, "C9–C11": 1.52, "C6–C13": 1.44, "C11–C13": 1.47, "C15–C17": 1.47, "C17–C19": 1.35, "C19–C21": 1.5, "C21–C24": 1.54, "Ir1–H25": 1.89, "C24–H25": 1.16, "C15–C27": 1.43, "C24–C27": 1.52}, "bader_charge_e": -0.38, "bader_charges_e": {"Ir1": 0.13, "C2": 0.03, "C6": -0.06, "C7": -0.11, "C9": -0.1, "C11": -0.1, "C13": -0.09, "C15": -0.12, "C17": -0.05, "C19": -0.04, "C21": 0.05, "C24": 0.01, "C27": -0.09}, "work_function_eV": {"the_layer_alone": 4.12, "with_it": 3.69}, "wavenumbers_cm-1": "64i 57 82 97 113 133 154 160 176 190 215 230 241 249 311 325 371 385 407 454 513 529 535 555 601 614 666 728 742 795 821 830 860 864 879 892 896 903 905 937 944 954 986 990 992 1011 1023 1042 1110 1123 1137 1159 1185 1191 1212 1215 1262 1280 1294 1327 1345 1357 1375 1387 1413 1428 1433 1505 1595 2259 2764 2876 2903 2955 2957 2971 2987 3000 3013 3029 3051 3062 3065 3099", "to_the_nearest_spectators_Å": ["H16–H(l) 1.55", "H12–H(l) 1.80", "H18–H(l) 1.84"]}}, "notes": ["On the clean face, the Ir–C distance is already 2.60 Å in the minimum before the saddle, which is past what counts as a bond. ", "In RPBE the reactant lies above the free molecule at this structure, so barriers and rates from that state mean little there."], "doubts": ["Some of these results are doubtful; see the notes after them."], "notes_on_the_results": {"doubts": ["Ir(MeCp)(chd)* has a ring that lies on the surface, and holds its Ir by only one carbon, so it's well on the way to splitting.", "Ir(MeCp)(chd)* on the clean face has a ring that lies on the slab, and holds its Ir by only one carbon, so it's well on the way to splitting.", "In rev-vdW-DF2 1 of 4 starts of Ir(MeCp)(chd)* on the clean face didn't stay as they were. The lowest of those became Ir(chd)* + (MeCp)*, 0.50 eV above the given state, which may be short-lived."]}, "run_times": ["a search for a fragment's layers with the learned potential PET-MAD (224 atoms): 5,634 s on 16 vCPUs (AMD EPYC).", "anneals by molecular dynamics, and relaxations with a learned potential, and not DFT (159 atoms): 67 s on one shared H100.", "relaxations with a learned potential, and not DFT (159 atoms): 1 s on one shared H100.", "rev-vdW-DF2 relaxation of a slab in our DFT code, 4 runs (159 atoms): 487 to 920 s each on 16 vCPUs (AMD EPYC).", "rev-vdW-DF2 single point on a slab in our DFT code, with a search for lower electronic states, 4 runs (159 to 187 atoms): 91 to 849 s each on 16 vCPUs (AMD EPYC).", "a search for a fragment's poses with the learned potential PET-MAD (148 atoms): 3,500 s on 16 vCPUs (Intel Xeon).", "a search for a step's saddles with the learned potential PET-MAD, 2 runs (148 to 187 atoms): 7,047 to 8,298 s each on 16 vCPUs (Intel Xeon).", "a search for a fragment's poses among spectators with the learned potential PET-MAD (187 atoms): 2,254 s on 16 vCPUs (AMD EPYC).", "rev-vdW-DF2 search for a saddle and its ends in our DFT code, with the learned potential PET-MAD choosing the steps (187 atoms): 4,356 s on 16 vCPUs (AMD EPYC).", "r²SCAN+rVV10 single point on a slab in our DFT code, with a search for lower electronic states, 2 runs (159 to 187 atoms): 359 to 405 s each on 16 vCPUs (AMD EPYC).", "optB88-vdW single point on a slab in our DFT code, with a search for lower electronic states, 2 runs (159 to 187 atoms): 280 to 332 s each on 16 vCPUs (Intel Xeon).", "RPBE single point on a slab in our DFT code, with a search for lower electronic states, 2 runs (159 to 187 atoms): 92 to 193 s each on 16 vCPUs (AMD EPYC, Intel Xeon).", "rev-vdW-DF2 force constants of an adsorbate by finite differences in our DFT code, 5 runs (187 atoms): 2,059 to 3,910 s each on 16 vCPUs (AMD EPYC, Intel Xeon)."]}